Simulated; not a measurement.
{"series": "Competing phases: rutile TiO₂ with n times 1 Mg for Ti and 1 W for Ti, in the lowest arrangement found, stress-free", "what_changes": "the share", "about": "These values are gathered from the members' own records, and the series may have further members that aren't given here. A pair of members is compared in the methods that have both. The methods disagree on it if two put it in opposite orders, each by more than any stated margin, and it's otherwise too close to tell if one is within that margin. Signs are counted likewise. A percentage is null where the mean size is within the margin. Agreement between methods doesn't show that they're right.", "quantities": [{"quantity": "the anatase phase's energy over the rutile one's, in meV per formula unit", "methods_and_checks": [{"for": ["n = 0"], "about": "DFT in VASP at 0 K, in small ordered cells, from structures that the learned potential PET-MAD proposed. Each functional has its own relaxations, but for HSE06, which is on the r²SCAN+rVV10 structures. Of the checks against measurements that bear on such cells, r²SCAN+rVV10 passed none and missed 1, as the members' records say. Every method here puts undoped anatase, brookite and α-PbO₂-type TiO₂ below rutile, though all three are measured to lie above it."}, {"for": ["n = 1 in 16 formula units, Ti₁₄MgWO₃₂", "n = 1 in 8 formula units, Ti₆MgWO₁₆"], "about": "DFT in VASP at 0 K, in small ordered cells, from structures that the learned potential PET-MAD proposed. Each functional has its own relaxations, but for HSE06, which is on the r²SCAN+rVV10 structures. Of the checks against measurements that bear on such cells, r²SCAN+rVV10 passed none and missed 1, as the members' records say. A doped cell is one arrangement in one shape of cell, either of which can decide the sign of a change. Every method here puts undoped anatase, brookite and α-PbO₂-type TiO₂ below rutile, though all three are measured to lie above it."}], "members": [{"member": "n = 0", "r²SCAN+rVV10": -4.3, "PBEsol": -62.8, "LDA": -34.6, "HSE06": -91.3}, {"member": "n = 1 in 16 formula units, Ti₁₄MgWO₃₂", "r²SCAN+rVV10": 29.2, "PBEsol": -28.6, "LDA": 1.9, "HSE06": -59.1}, {"member": "n = 1 in 8 formula units, Ti₆MgWO₁₆", "r²SCAN+rVV10": -16.8, "PBEsol": -67.8, "LDA": -41.4, "HSE06": -104.1}], "agreement": {"margin": 1.5, "all methods": {"on_each_member's_sign": {"agree": 2, "disagree": 1}, "on_each_pair's_order": {"agree": 3, "disagree": 0}}, "PBEsol against r²SCAN+rVV10": {"on_each_member's_sign": {"agree": 2, "disagree": 1}, "on_each_pair's_order": {"agree": 3, "disagree": 0}, "mean_difference": -55.8, "mean_absolute_difference_as_percent_of_the_mean_size": 332.6, "mean_absolute_difference_in_changes_between_members_as_percent_of_their_mean_size": 16.3}, "LDA against r²SCAN+rVV10": {"on_each_member's_sign": {"agree": 3, "disagree": 0}, "on_each_pair's_order": {"agree": 3, "disagree": 0}, "mean_difference": -27.4, "mean_absolute_difference_as_percent_of_the_mean_size": 163.4, "mean_absolute_difference_in_changes_between_members_as_percent_of_their_mean_size": 12.4}, "HSE06 against r²SCAN+rVV10": {"on_each_member's_sign": {"agree": 2, "disagree": 1}, "on_each_pair's_order": {"agree": 3, "disagree": 0}, "mean_difference": -87.5, "mean_absolute_difference_as_percent_of_the_mean_size": 522.1, "mean_absolute_difference_in_changes_between_members_as_percent_of_their_mean_size": 2.8}}}, {"quantity": "the α-PbO₂-type phase's energy over the rutile one's, in meV per formula unit", "methods_and_checks": [{"for": ["n = 0"], "about": "DFT in VASP at 0 K, in small ordered cells, from structures that the learned potential PET-MAD proposed. Each functional has its own relaxations, but for HSE06, which is on the r²SCAN+rVV10 structures. Of the checks against measurements that bear on such cells, r²SCAN+rVV10 passed none and missed 1, as the members' records say. Every method here puts undoped anatase, brookite and α-PbO₂-type TiO₂ below rutile, though all three are measured to lie above it."}, {"for": ["n = 1 in 16 formula units, Ti₁₄MgWO₃₂", "n = 1 in 8 formula units, Ti₆MgWO₁₆"], "about": "DFT in VASP at 0 K, in small ordered cells, from structures that the learned potential PET-MAD proposed. Each functional has its own relaxations, but for HSE06, which is on the r²SCAN+rVV10 structures. Of the checks against measurements that bear on such cells, r²SCAN+rVV10 passed none and missed 1, as the members' records say. A doped cell is one arrangement in one shape of cell, either of which can decide the sign of a change. Every method here puts undoped anatase, brookite and α-PbO₂-type TiO₂ below rutile, though all three are measured to lie above it."}], "members": [{"member": "n = 0", "r²SCAN+rVV10": -26.6, "PBEsol": -22.4, "LDA": -28.5, "HSE06": -6.2}, {"member": "n = 1 in 16 formula units, Ti₁₄MgWO₃₂", "r²SCAN+rVV10": -8.4, "PBEsol": -4.8, "LDA": -8.9, "HSE06": 7.5}, {"member": "n = 1 in 8 formula units, Ti₆MgWO₁₆", "r²SCAN+rVV10": -28.0, "PBEsol": -21.4, "LDA": -29.5, "HSE06": -10.5}], "agreement": {"margin": 1.5, "all methods": {"on_each_member's_sign": {"agree": 2, "disagree": 1}, "on_each_pair's_order": {"agree": 2, "disagree": 0, "too_close_to_tell": 1}}, "PBEsol against r²SCAN+rVV10": {"on_each_member's_sign": {"agree": 3, "disagree": 0}, "on_each_pair's_order": {"agree": 2, "disagree": 0, "too_close_to_tell": 1}, "mean_difference": 4.8, "mean_absolute_difference_as_percent_of_the_mean_size": 22.9, "mean_absolute_difference_in_changes_between_members_as_percent_of_their_mean_size": 15.3}, "LDA against r²SCAN+rVV10": {"on_each_member's_sign": {"agree": 3, "disagree": 0}, "on_each_pair's_order": {"agree": 2, "disagree": 0, "too_close_to_tell": 1}, "mean_difference": -1.3, "mean_absolute_difference_as_percent_of_the_mean_size": 6.2, "mean_absolute_difference_in_changes_between_members_as_percent_of_their_mean_size": 7.1}, "HSE06 against r²SCAN+rVV10": {"on_each_member's_sign": {"agree": 2, "disagree": 1}, "on_each_pair's_order": {"agree": 2, "disagree": 0, "too_close_to_tell": 1}, "mean_difference": 17.9, "mean_absolute_difference_as_percent_of_the_mean_size": 85.4, "mean_absolute_difference_in_changes_between_members_as_percent_of_their_mean_size": 23.0}}}]}